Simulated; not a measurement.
{"formula": "Sc2InTe4", "space_group": "Cmcm", "property": "optical response and colour of a metal", "method": {"name": "r²SCAN+rVV10", "program": "dft", "known_error": "In our tests on 21 metals, its reflectance near 633 nm missed the measured one by 4 percentage points in the median, but by 19 to 28 in copper, TiN and AuAl₂, and in an earlier test by 38 in VN."}, "notes": ["The spectrum is that of independent particles, without local fields or spin–orbit coupling. The free electrons' damping isn't calculated, but taken as 0.1 eV. The transitions between bands are smeared by 0.1 eV, and their lifetimes, which would smooth peaks and dips, are left out.", "A reflectance is a flat surface's at normal incidence, and the colour is that of its mirror reflection in daylight. They and ε are means over polarisations. The film is free-standing and has that mean ε, and the sunlight is AM1.5G. The sphere is far smaller than the wavelength, and a value for a range is a mean over photon energy. The dip is the lowest clear local minimum from 390 to 750 nm, and its place is only rough.", "The lowest plasmon is taken as the first energy at which ε₁ rises through zero with an ε₂ under 2, or under 5 if that zero is sharp. The strongest peak of energy loss can lie far higher. Over 8 eV ε₁ often grazes zero, so the plasmon can be many eV wide, and another zero could have counted. Its energy hasn't been tested against measurement."], "values": {"unscreened_plasma_energy_of_free_electrons_eV": 1.52, "least_unscreened_plasma_energy_over_polarisations_eV": 0.72, "polarisation_of_plasmon_and_onset": "along a", "lowest_plasmon_eV": 15.72, "interband_onset_eV": 0.5, "reflectance_percent": {"450 nm": 45, "550 nm": 44, "633 nm": 41, "650 nm": 41}, "permittivity_at_633_nm": {"ε1": 14, "ε2": 12}, "dip_in_reflectance": {"wavelength_nm": 740, "reflectance_percent": 38}, "interband_ε2": {"0.5 eV": 1.4, "0.75 eV": 3.4, "1 eV": 6.8, "1.25 eV": 8.0, "1.5 eV": 12, "2 eV": 12, "3 eV": 13, "5 eV": 8.1}, "colour_CIELAB": {"L*": 72, "a*": -3, "b*": -1, "C*": 3}, "sunlight_absorbed_by_an_opaque_piece_percent": 59, "daylight_through_a_10_nm_film_percent": 27, "width_of_hyperbolic_range_eV": 0.13, "absorption_of_a_small_sphere_in_water_um2_per_um3": {"400 to 700 nm": 11, "700 to 1350 nm": 3.1}, "mean_interband_ε2_from_800_to_2500_nm": 6.4}, "structure": {"cell": {"a": 4.079, "b": 13.773, "c": 14.593}, "sites": [["Sc", "8f", 0, 0.364, 0.064], ["In", "4c", 0, 0.1032, 0.25], ["Te", "4a", 0, 0, 0], ["Te", "4c", 0, 0.4454, 0.25], ["Te", "8f", 0, 0.2742, 0.6165]], "relaxed_in": "r²SCAN+rVV10", "starting_structure": "a calculated one from the Alexandria database"}, "ground_state": {"method": "r²SCAN+rVV10", "program": "dft", "energy_above_hull_meV_per_atom": 85, "magnetic_order": "none"}, "notes_on_the_results": {"notes": ["The free electrons' plasma energy is 1.52 eV (2.3 along a, 0.7 along b and 1.1 along c). The plasmon is given for light polarised along a, where the crystal conducts best. That polarisation's ε₁ first rises through zero at 0.50 eV, but with an ε₂ of 5.1 that is too damped to count as a plasmon. The lowest zero that is sharp, or has little loss, is the plasmon at 15.72 eV.", "Up to 8 eV, the mean ε₂ of the transitions between bands has a local peak of 18 at 2.5 eV. For light polarised along a, the ε₂ of the transitions between bands first reaches 1 at 0.50 eV. A clear window, in which it stays under 1 just above the plasmon, is looked for only where the plasmon lies under 5 eV.", "At 633 nm, depending on the polarisation, it reflects 43% along a, 41% along b and 40% along c, a contrast of 3 points.", "The absorption of a small sphere of it in water has no strong, clear peak between 0.5 and 5 eV, but rises to 54 μm² per μm³ by 5 eV. The sphere's plasmon needs ε₁ near −3.5 and a small ε₂.", "From 0.3 eV, the lowest energy that is looked at, to 0.43 eV the crystal is hyperbolic: ε₁ is negative for one polarisation and positive for another, and in both larger in size than ε₂. The loss matters least at 0.30 eV, where ε is −34 + 18i along a, 11 + 2.5i along b and 4.7 + 5.6i along c. Its upper end is set by the negative ε₁, and just beyond it ε is −6.1 + 6.4i along a."]}, "run_times": {"this_property": ["r²SCAN+rVV10 single point with independent-particle optics (14 atoms, 225 k-points, 231 bands, k·p interpolation between the k-points): 90 s on 16 vCPUs (AMD EPYC)."]}}